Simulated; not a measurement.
{"step": "IrH(PF3)4* → IrH(PF3)3* + PF3*", "covered_by": "CO*, 9 in the cell, or 5.6 a nm²", "face": "Ir(111)", "about": "Part of a network of reactions for the thermal atomic layer deposition of Ir on itself. The slab was cut from the crystal at rev-vdW-DF2's lattice (a = 3.859 Å), and is 11.1 Å thick, with its lowest 67% of atoms held. In rev-vdW-DF2's tests of this slab with Cl, CO and an adatom, a finer k-mesh than the energies' moved an energy of adsorption by up to 0.02 eV (1.0%), a wider cell (where the site was the same) by 0.05 eV (2.3%), and more held layers by 0.06 eV (2.9%), where the percentages are of those energies' mean size.", "method": "Plane-wave PAW DFT in our DFT code. rev-vdW-DF2 made the structures and vibrations, from starts that learned potentials proposed, and r²SCAN+rVV10, optB88-vdW and RPBE are single points on those structures. optB88-vdW is close kin to rev-vdW-DF2, so their agreement shows little. RPBE has no dispersion, so it binds large fragments too weakly, to the slab and to each other. A star marks what is adsorbed. Energies are electronic, with no zero-point energy unless they say so. PET-MAD ran with D3 dispersion. The slab is Ir150, with its lowest 100 atoms held, in a cell of 1.61 nm² by 30 Å, with a dipole correction. Its k-mesh is 2×2 shifted for structures and 3×3 shifted for energies, which are extrapolated from a Gaussian smearing of 0.2 eV. Each energy had a search for lower electronic states. rev-vdW-DF2's also tested for a magnet, and the other methods have spin only where it found one. In a bond or a structure the slab's atoms are marked (s) and the layer's (l), and z is from the slab's highest atom under the layer alone. Atoms count as bonded within 1.22 times the sum of their covalent radii plus 0.1 Å, and hollows of different stacking aren't told apart. Wavenumbers are with the slab held still, so by the reduced mass the stretch of a bond to one of its atoms is too low, by up to about half where that atom is much the lighter. The layer is held still too, so the stretch of a heavy atom's bond to one of its light atoms can be several times too low. The layer's copies are spectators, and whatever the equation names is added to them. Every structure has that same count, which stay whole on the slab but are arranged anew, and its energy is taken against the layer alone, as its own search arranged it, which needn't be the lowest way. What is added can squeeze the spectators into the rest of a small cell, which can cost more than on a wide face at this coverage. Only a metal atom that is added, bare or in a complex, may bond to spectators, and not if one of its ligands is their like. Any other bond to one counts as another species, and so as another step. Whether such a layer would form, or last at a process's temperature, isn't tested here. Each reactant and product is at its lowest found, in a cell of its own with the whole layer. But IrH(PF3)4* was sought by landing the free molecule, so a lower form may lie behind a barrier. A path may pass through such a form, and the values still count from the given one.", "the_layer_alone_in_rev-vdW-DF2": {"copies_by_their_bonds": {"C to 1 Ir": 9}}, "search": "The learned potential PET-MAD began 18 scans and 40 guesses with the bonds half made, tried tops in 64 further arrangements of the spectators, and refined the lowest. DFT tried 3 of its lowest paths, and a lower one may exist. Moves between sites, of the spectators too, are taken to be faster than the step.", "known_errors": ["Against 15 barriers of small molecules on Ru, Rh, Ir and NiAl, derived from measurements (three are those of functionals that match molecular beams, one of them RPBE), the mean absolute error was 0.41 eV (46% of the mean size) in rev-vdW-DF2, 0.50 (55%) in r²SCAN+rVV10, 0.35 (39%) in optB88-vdW and 0.16 (18%) in RPBE. On average rev-vdW-DF2 put the 7 from the gas 0.56 eV (77%) too low, the 5 splittings on the surface 0.29 eV (31%) too low and the 3 recombinations 0.28 eV (22%) too high. In rev-vdW-DF2, 29 differences between them of over 0.2 eV (0.87 on average) were 58% off, and 86% had the right sign. So rev-vdW-DF2 missed our pass mark (0.2 eV and 25%, with differences under 50% off and 85% right in sign). RPBE met it. Trends between faces are barely tested. No measured case had a halogen, a precursor or a large ligand, or was on Mo or a silicide.", "In all 26 whole reactions that were checked against tabulated enthalpies (of metal halides, carbonyls and RuO₄), all four methods put the way from the gaseous precursor to the film too far uphill, by a mean 1.6 to 1.9 eV a molecule (47% to 57% of the mean size). Their spread doesn't show this error, and how it's shared among the steps is unknown.", "That check is of clean faces. Among spectators only two values were checked, water's binding among O on Ru and CO's barrier to burning among O on Rh (with 0.44 of a layer, against the measured 0.5), and the mean absolute error was 0.18 eV (20% of the mean size) in rev-vdW-DF2, 0.33 (37%) in r²SCAN+rVV10, 0.18 (21%) in optB88-vdW and 0.27 (30%) in RPBE. These are too few for a pass.", "A lower arrangement may exist. A fragment that is no step's reactant has seldom had such a start.", "Of 161 random states and tops on covered faces, a search twice as long from another seed found one lower by over 0.1 eV for 29 (18%), by 1.12 eV at most, and only a higher one for 25. It found one for 1 of the 2 that had none.", "In 14 random cases with no spin in the narrower cells, VASP's r²SCAN+rVV10 gave the saddles' heights over their two ends within 0.008 eV of this program's on average (1.0% of their mean size), and 0.04 eV at worst."], "outcome": "In DFT a rough band between a minimum of the reactants and one of the products showed no saddle above both, so the top is the highest minimum on it.", "top_above_the_reactants_eV": {"covered": {"rev-vdW-DF2": 0.86, "r²SCAN+rVV10": 0.4, "optB88-vdW": 0.92, "RPBE": 2.81, "range": "2.41 eV, 193% of their mean size (0.52 eV without RPBE)"}}, "top_above_the_free_molecule_eV": {"covered": {"rev-vdW-DF2": 0.33, "r²SCAN+rVV10": -0.41, "optB88-vdW": 0.06, "RPBE": 3.38, "range": "3.79 eV, 363% of their mean size (0.74 eV without RPBE)", "signs": "differ"}}, "top_above_the_products_eV": {"covered": {"rev-vdW-DF2": 3.59, "r²SCAN+rVV10": 3.87, "optB88-vdW": 3.5, "RPBE": 3.37, "range": "0.50 eV, 14% of their mean size (0.37 eV without RPBE)"}}, "reaction_energy_eV": {"covered": {"rev-vdW-DF2": -2.73, "r²SCAN+rVV10": -3.47, "optB88-vdW": -2.58, "RPBE": -0.55, "range": "2.92 eV, 125% of their mean size (0.89 eV without RPBE)", "signs": "agree"}, "clean": {"rev-vdW-DF2": -3.33, "r²SCAN+rVV10": -3.9, "optB88-vdW": -3.16, "RPBE": -2.22}}, "rates": {"about": "By transition-state theory, at kT/h over the highest in free energy of the top and the two sides, with no tunnelling, diffusion or count of equivalent paths. Where two fragments meet, a constant is per site, and is to be multiplied by both coverages. The adsorbate's atoms vibrate harmonically on a rigid slab, with imaginary modes and those under 50 cm⁻¹ raised to that, which understates the entropy of what is loosely bound. They leave out the layer's own vibrations and the entropy of its arrangements.", "°C": [200, 300, 400], "forward": {"rev-vdW-DF2_zero_point_change_to_the_top_eV": -0.06, "rev-vdW-DF2_prefactor_over_the_top_at_300_°C_per_s": "4.5e+12", "log10_rate_constant_per_s": {"rev-vdW-DF2": [4.0, 5.6, 6.7], "r²SCAN+rVV10": [8.9, 9.7, 10.2], "optB88-vdW": [3.4, 5.1, 6.3], "RPBE": [-16.8, -11.6, -7.9], "range": [25.7, 21.3, 18.1], "range_without_RPBE": [5.5, 4.6, 3.9]}}, "backward": {"rev-vdW-DF2_zero_point_change_to_the_top_eV": -0.02, "rev-vdW-DF2_prefactor_over_the_top_at_300_°C_per_s": "4.8e+13", "log10_rate_constant_per_s": {"rev-vdW-DF2": [-24.5, -17.8, -13.0], "r²SCAN+rVV10": [-27.4, -20.2, -15.1], "optB88-vdW": [-23.5, -16.9, -12.3], "RPBE": [-22.1, -15.8, -11.3], "range": [5.3, 4.4, 3.8], "range_without_RPBE": [3.9, 3.3, 2.8]}}, "from_the_gas": {"about": "Of an ideal gas that is trapped at every collision, and then either leaves or takes this step, on 15 sites a nm². It assumes a free way to where the path begins, which may be a ready hole in the layer, so the real chance may be orders of magnitude lower.", "collisions_per_site_and_s_at_10_Pa": [3500.0, 3100.0, 2900.0], "log10_chance_per_collision_if_the_way_in_is_free": {"rev-vdW-DF2": [-9.3, -8.5, -7.9], "r²SCAN+rVV10": [-1.5, -2.0, -2.4], "optB88-vdW": [-6.5, -6.2, -5.9], "RPBE": [-41.9, -35.4, -30.8], "range": [40.4, 33.4, 28.4], "range_without_RPBE": [7.8, 6.5, 5.5]}}}, "in_rev-vdW-DF2": {"apart": {"IrH(PF3)4*": "it lies clear of the slab", "IrH(PF3)3*": "Ir to 3 Ir; P to 1 Ir; H to 1 Ir", "PF3*": "P to 1 Ir"}, "along_the_path": {"before": {"eV_against_the_top_on_the_structures_mesh": 0.0, "parting_Ir1–P11_Å": 2.27, "bonded": "H to 2 Ir"}, "top": {"eV_against_the_top_on_the_structures_mesh": 0.0, "parting_Ir1–P11_Å": 2.27, "bonded": "H to 2 Ir"}, "after": {"eV_against_the_top_on_the_structures_mesh": -2.69, "parting_Ir1–P11_Å": 4.4, "bonded": "Ir to 3 Ir; P to 1 Ir (×2); H to 1 Ir"}}, "at_the_top": {"bonds_to_the_slab_Å": {"H18–Ir(s)": [1.84, 1.86]}, "own_bonds_Å": {"Ir1–P3": 2.26, "F2–P3": 1.56, "P3–F4": 1.57, "P3–F5": 1.56, "Ir1–P7": 2.27, "F6–P7": 1.57, "P7–F8": 1.55, "P7–F9": 1.56, "Ir1–P11": 2.27, "F10–P11": 1.56, "P11–F12": 1.55, "P11–F13": 1.57, "Ir1–P15": 2.27, "F14–P15": 1.56, "P15–F16": 1.57, "P15–F17": 1.56, "Ir1–H18": 1.91}, "bader_charge_e": 0.34, "bader_charges_e": {"Ir1": -0.09, "F2": -0.79, "P3": 2.5, "F4": -0.78, "F5": -0.8, "F6": -0.78, "P7": 2.5, "F8": -0.8, "F9": -0.79, "F10": -0.79, "P11": 2.51, "F12": -0.79, "F13": -0.78, "F14": -0.79, "P15": 2.5, "F16": -0.78, "F17": -0.79}, "work_function_eV": {"the_layer_alone": 6.1, "with_it": 5.32}, "wavenumbers_cm-1": "16 19 27 33 34 35 42 45 51 55 57 79 111 113 138 165 173 174 196 199 202 208 214 220 234 252 258 261 329 342 343 361 363 375 382 382 478 478 486 513 698 823 827 829 851 860 863 879 879 889 900 902 914 1118", "to_the_nearest_spectators_Å": ["F2–O(l) 2.81", "F8–O(l) 2.82", "F12–O(l) 2.83"], "structure_Å": "Ir1 0.00 0.00 2.95; F2 -0.53 -3.28 3.12; P3 -1.11 -1.89 3.49; F4 -1.26 -2.12 5.04; F5 -2.61 -2.07 3.10; F6 -2.16 1.27 4.95; P7 -1.93 1.12 3.41; F8 -2.12 2.61 3.00; F9 -3.31 0.53 3.03; F10 2.08 -2.62 3.07; P11 1.91 -1.12 3.44; F12 3.31 -0.56 3.04; F13 2.15 -1.24 4.99; F14 2.61 2.09 3.01; P15 1.11 1.92 3.42; F16 1.27 2.19 4.95; F17 0.52 3.30 3.01; H18 0.04 -0.22 1.05; Ir(s) -0.78 -1.34 -0.18; Ir(s) 0.61 1.05 -0.16; O(l) -0.90 -6.06 2.96; O(l) -1.65 5.39 2.93; O(l) 5.49 1.23 2.93"}}, "notes": ["On the clean face's lowest proposed path DFT found no saddle, as it only falls towards the products, so there is no top to compare.", "Some of the clean face's values are from a cell of another width.", "In RPBE the reactant lies above the free molecule at this structure, so barriers and rates from that state mean little there."], "doubts": ["Some of these results are doubtful; see the notes after them."], "notes_on_the_results": {"doubts": ["In rev-vdW-DF2 2 of 6 starts of IrH(PF3)4* didn't stay as they were. The lowest of those became Ir(PF3)4* + H*, 0.73 eV above the given state, which may be short-lived.", "In rev-vdW-DF2 2 of 4 starts of IrH(PF3)4* on the clean face didn't stay as they were. The lowest of those became Ir(PF3)3* + PF3* + H*, 3.30 eV below the given state, which may be short-lived."]}, "run_times": ["a search for a fragment's layers with the learned potential PET-MAD (212 atoms): 5,103 s on 16 vCPUs (AMD EPYC).", "anneals by molecular dynamics, and relaxations with a learned potential, and not DFT (168 atoms): 141 s on one shared H100.", "relaxations with a learned potential, and not DFT (168 atoms): 1 s on one shared H100.", "rev-vdW-DF2 relaxation of a slab in our DFT code, 4 runs (168 atoms): 200 to 463 s each on 16 vCPUs (AMD EPYC, Intel Xeon).", "a run of our DFT code that needed more memory, 3 runs (168 to 186 atoms): 475 to 1,147 s each on 16 vCPUs (Intel Xeon).", "rev-vdW-DF2 single point on a slab in our DFT code, with a search for lower electronic states, 3 runs (168 to 186 atoms): 722 to 1,028 s each on 32 vCPUs (AMD EPYC, Intel Xeon).", "a search for a fragment's poses with the learned potential PET-MAD (168 atoms): 2,019 s on 16 vCPUs (AMD EPYC).", "a search for a step's saddles with the learned potential PET-MAD, 2 runs (168 to 186 atoms): 3,711 to 6,585 s each on 16 vCPUs (AMD EPYC, Intel Xeon).", "a search for a fragment's poses among spectators with the learned potential PET-MAD (186 atoms): 1,557 s on 16 vCPUs (Intel Xeon).", "rev-vdW-DF2 search for a saddle and its ends in our DFT code, with the learned potential PET-MAD choosing the steps (186 atoms): 16,672 s on 16 vCPUs (Intel Xeon).", "r²SCAN+rVV10 single point on a slab in our DFT code, with a search for lower electronic states, 2 runs (168 to 186 atoms): 980 to 1,037 s each on 16 vCPUs (AMD EPYC, Intel Xeon).", "optB88-vdW single point on a slab in our DFT code, with a search for lower electronic states, 2 runs (168 to 186 atoms): 270 to 284 s each on 16 vCPUs (AMD EPYC, Intel Xeon).", "RPBE single point on a slab in our DFT code, with a search for lower electronic states, 2 runs (168 to 186 atoms): 202 to 236 s each on 16 vCPUs (AMD EPYC).", "rev-vdW-DF2 single point on a slab in our DFT code, with a search for lower electronic states (168 atoms): 275 s on 16 vCPUs (Intel Xeon).", "rev-vdW-DF2 force constants of an adsorbate by finite differences in our DFT code, 3 runs (186 atoms): 2,002 to 2,950 s each on 16 vCPUs (AMD EPYC)."]}